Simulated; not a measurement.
{"material": "amorphous Ti₀.₆Si₀.₄O₁.₄₅N₀.₃₆ on InP", "family": "amorphous insulators on silicon, germanium and other cubic channels", "design": {"channel": "InP", "host": "Ti", "guest": "Si", "share": 0.4, "nitrogen": 0.2}, "what": "one cell of amorphous Ti₀.₆Si₀.₄O₁.₄₅N₀.₃₆", "formula": "Ti24N14O59Si16", "method": "Quenched from the melt with the learned potential PET-MAD, which also gave the vibrations, and relaxed with its cell in r²SCAN (our DFT code). The gap with vibrations is from one snapshot, so its difference from the gap at rest is noisy. A gap is at Γ. It passes over one filled level for every 20 anions, and up to as many empty ones that are spread over fewer than ten atoms. The optical permittivity is from r²SCAN in VASP.", "check_against_measurements": {"summary": "This method failed its check, against internal photoemission from one group on 12 channels and photoemission from seven groups on silicon. Between channels, a change in the insulator's conduction edge over the channel's valence edge was 0.68 eV off (root mean square), where 0.5 was allowed and predicting no change gives 0.70. A change of insulator was 0.69 eV off for electrons, against 0.64, and 0.87 for holes, against 0.92. Without silica, both were about twice as far off as predicting no change. Against internal photoemission, the conduction edges of insulators other than silica lay 0.5 eV too low on silicon, on average, and 0.5 eV too high on germanium. Barriers for holes were 0.7 eV too high on average, and Al₂O₃'s and HfO₂'s on silicon 0.9 to 2.3 eV too high. Nine of the alloy channels weren't compared, SiGe among them. The channel's gap, which the barrier for electrons subtracts, is unchecked, as are the density, the permittivity and the bonds.", "properties": {}}, "caveats": ["By our own rule, a cell is partly crystallised if its cations' strongest Bragg peak is over half a perfect crystal's. Glassy ones have 0.15 to 0.4 of it, and some lie between.", "The hybrid's gaps of these glasses can miss those of real films by about 2 eV either way. Silica's is 9.9 eV against a measured 8.9 (Afanas'ev and Stesmans, 2000)."], "quench_ps": 13.8, "partly_crystallised": false, "density_g_cm3": 2.526, "optical_permittivity_zz": 3.54, "gap_ev": {"r2scan": 2.772, "hse06": 3.83, "dielectric_dependent_pbe0": 4.889, "dielectric_dependent_pbe0_with_vibrations": 4.829}, "cations": {"Si": {"anions_around": 4.0, "median_bond_angstrom": 1.641}, "Ti": {"anions_around": 4.583, "median_bond_angstrom": 1.867}}, "largest_force_left_ev_angstrom": 0.042, "structure_from_learned_potential": {"lattice_angstrom": [[12.168, 0.0, 0.0], [0.0, 12.168, 0.0], [0.0, 0.0, 12.168]], "sites_fractional": [["O", 0.4008, 0.1846, 0.3349], ["O", 0.8323, 0.2522, 0.2781], ["O", 0.7241, 0.6877, 0.0342], ["Ti", 0.4727, 0.8971, 0.3633], ["Si", 0.9149, 0.1275, 0.5391], ["O", 0.1139, 0.119, 0.234], ["N", 0.6928, 0.5797, 0.8551], ["Ti", 0.0482, 0.7398, 0.8482], ["Si", 0.7406, 0.3367, 0.3223], ["N", 0.5173, 0.3194, 0.1723], ["Si", 0.612, 0.1612, 0.723], ["O", 0.9826, 0.8018, 0.5657], ["O", 0.2564, 0.2829, 0.5266], ["Si", 0.1587, 0.2346, 0.1822], ["Si", 0.1235, 0.5508, 0.6586], ["Si", 0.824, 0.1254, 0.2313], ["Ti", 0.4196, 0.9891, 0.0715], ["O", 0.2757, 0.2308, 0.1191], ["Ti", 0.2397, 0.3729, 0.644], ["O", 0.799, 0.1851, 0.5017], ["N", 0.6944, 0.1054, 0.1779], ["O", 0.7349, 0.2105, 0.7262], ["Ti", 0.5047, 0.9852, 0.6041], ["Ti", 0.8788, 0.1501, 0.7813], ["O", 0.142, 0.7483, 0.1621], ["N", 0.5507, 0.9063, 0.0977], ["O", 0.5604, 0.7717, 0.3872], ["Si", 0.626, 0.387, 0.1196], ["O", 0.0369, 0.7244, 0.3666], ["O", 0.907, 0.7158, 0.8971], ["O", 0.0483, 0.9063, 0.2342], ["N", 0.5484, 0.0074, 0.2939], ["O", 0.7385, 0.8828, 0.2004], ["O", 0.3302, 0.3214, 0.7518], ["O", 0.7719, 0.5314, 0.6274], ["Ti", 0.7579, 0.1751, 0.0209], ["Ti", 0.5461, 0.8352, 0.9583], ["N", 0.5698, 0.139, 0.5877], ["O", 0.1833, 0.3066, 0.2933], ["O", 0.4815, 0.5738, 0.2644], ["N", 0.1035, 0.6377, 0.7621], ["O", 0.6944, 0.0654, 0.9439], ["Si", 0.7112, 0.9815, 0.8398], ["O", 0.0997, 0.4189, 0.6811], ["O", 0.3319, 0.8541, 0.3226], ["O", 0.0101, 0.1408, 0.4479], ["N", 0.6329, 0.5859, 0.4662], ["O", 0.4652, 0.1242, 0.1122], ["Ti", 0.3018, 0.2861, 0.3846], ["Ti", 0.5228, 0.1705, 0.2468], ["O", 0.0708, 0.2647, 0.0852], ["O", 0.9508, 0.1847, 0.654], ["Ti", 0.554, 0.7068, 0.553], ["O", 0.0333, 0.1122, 0.8494], ["O", 0.7264, 0.6539, 0.2563], ["O", 0.8061, 0.7799, 0.7045], ["O", 0.6381, 0.3861, 0.5839], ["Si", 0.3596, 0.0123, 0.8319], ["Si", 0.7099, 0.4825, 0.5162], ["O", 0.635, 0.263, 0.3701], ["Si", 0.0388, 0.7714, 0.2428], ["N", 0.2601, 0.5246, 0.6084], ["O", 0.8903, 0.9971, 0.5608], ["Ti", 0.6586, 0.514, 0.7235], ["N", 0.8347, 0.0007, 0.7789], ["O", 0.3643, 0.1402, 0.8712], ["O", 0.195, 0.7583, 0.5072], ["O", 0.2812, 0.5847, 0.3494], ["O", 0.8877, 0.1276, 0.111], ["O", 0.0674, 0.5976, 0.5412], ["O", 0.4102, 0.6893, 0.5257], ["Ti", 0.282, 0.623, 0.4937], ["Ti", 0.0404, 0.0432, 0.3358], ["Ti", 0.6639, 0.2385, 0.5236], ["Ti", 0.1466, 0.8889, 0.0983], ["N", 0.6789, 0.8518, 0.878], ["O", 0.8869, 0.0399, 0.3076], ["Si", 0.3678, 0.5068, 0.2807], ["Ti", 0.3848, 0.3311, 0.0958], ["O", 0.533, 0.2445, 0.7913], ["Si", 0.6302, 0.6057, 0.9797], ["O", 0.1246, 0.8294, 0.9541], ["Si", 0.4087, 0.2618, 0.8403], ["O", 0.2301, 0.9841, 0.8274], ["O", 0.2812, 0.9412, 0.1127], ["O", 0.6104, 0.0304, 0.7598], ["Si", 0.0597, 0.7243, 0.4976], ["Ti", 0.265, 0.892, 0.4473], ["O", 0.5662, 0.6153, 0.6764], ["Ti", 0.9968, 0.1619, 0.0025], ["O", 0.0711, 0.0157, 0.0246], ["N", 0.4047, 0.956, 0.4893], ["O", 0.523, 0.6846, 0.9655], ["O", 0.5764, 0.8493, 0.5992], ["O", 0.601, 0.5005, 0.0536], ["O", 0.3841, 0.4079, 0.3711], ["O", 0.7804, 0.4145, 0.4248], ["Ti", 0.7721, 0.7268, 0.8396], ["O", 0.3303, 0.4572, 0.1626], ["O", 0.0245, 0.8779, 0.7706], ["O", 0.1499, 0.9742, 0.4225], ["Ti", 0.5992, 0.6374, 0.3294], ["Ti", 0.7842, 0.7462, 0.1613], ["Si", 0.6388, 0.9733, 0.1893], ["O", 0.4011, 0.9954, 0.7075], ["O", 0.6916, 0.3075, 0.0361], ["O", 0.7039, 0.4194, 0.2253], ["Ti", 0.0935, 0.9757, 0.8736], ["O", 0.929, 0.73, 0.1803], ["N", 0.43, 0.9352, 0.9237], ["N", 0.8739, 0.2171, 0.9262], ["O", 0.415, 0.3375, 0.9488], ["Ti", 0.903, 0.8914, 0.6667]]}, "structure_after_r2scan": {"lattice_angstrom": [[12.323, 0.038, -0.193], [0.038, 11.762, -0.337], [-0.193, -0.337, 12.432]], "sites_fractional": [["O", 0.3975, 0.1833, 0.3237], ["O", 0.8307, 0.2467, 0.2849], ["O", 0.7255, 0.6811, 0.0437], ["Ti", 0.4738, 0.9005, 0.3621], ["Si", 0.9035, 0.1233, 0.5455], ["O", 0.1078, 0.1381, 0.2442], ["N", 0.6951, 0.5617, 0.8561], ["Ti", 0.0383, 0.7378, 0.841], ["Si", 0.7341, 0.3306, 0.3222], ["N", 0.5081, 0.3202, 0.167], ["Si", 0.6139, 0.1755, 0.7289], ["O", 0.9931, 0.8057, 0.5662], ["O", 0.2752, 0.2827, 0.5169], ["Si", 0.1544, 0.2498, 0.187], ["Si", 0.1312, 0.5529, 0.6457], ["Si", 0.8259, 0.1164, 0.2302], ["Ti", 0.4228, 0.9736, 0.0725], ["O", 0.2665, 0.2375, 0.1214], ["Ti", 0.2495, 0.3725, 0.6356], ["O", 0.7882, 0.1856, 0.5102], ["N", 0.697, 0.0961, 0.1759], ["O", 0.7352, 0.2218, 0.7468], ["Ti", 0.5033, 0.987, 0.6149], ["Ti", 0.874, 0.1516, 0.7893], ["O", 0.1372, 0.7407, 0.1561], ["N", 0.561, 0.8961, 0.081], ["O", 0.5663, 0.781, 0.3977], ["Si", 0.6188, 0.3824, 0.1191], ["O", 0.0526, 0.7387, 0.3649], ["O", 0.8961, 0.7109, 0.8795], ["O", 0.0617, 0.9136, 0.2335], ["N", 0.5366, 0.0021, 0.2725], ["O", 0.7289, 0.871, 0.2155], ["O", 0.329, 0.3237, 0.7504], ["O", 0.7659, 0.5164, 0.64], ["Ti", 0.7558, 0.1646, 0.0264], ["Ti", 0.5495, 0.8277, 0.9425], ["N", 0.5694, 0.1431, 0.5966], ["O", 0.1881, 0.33, 0.2946], ["O", 0.4866, 0.584, 0.2724], ["N", 0.0965, 0.6392, 0.7488], ["O", 0.6963, 0.0482, 0.9472], ["Si", 0.7061, 0.9763, 0.832], ["O", 0.1072, 0.4165, 0.6549], ["O", 0.3337, 0.8548, 0.3299], ["O", 0.9971, 0.1374, 0.459], ["N", 0.6353, 0.5898, 0.4764], ["O", 0.4512, 0.1195, 0.1043], ["Ti", 0.3083, 0.2951, 0.3774], ["Ti", 0.5139, 0.1685, 0.2382], ["O", 0.0621, 0.2779, 0.0952], ["O", 0.9416, 0.1782, 0.6631], ["Ti", 0.5566, 0.7069, 0.5663], ["O", 0.0263, 0.1127, 0.8595], ["O", 0.7326, 0.6426, 0.2685], ["O", 0.8054, 0.7709, 0.6824], ["O", 0.627, 0.38, 0.5743], ["Si", 0.3617, 0.0078, 0.8306], ["Si", 0.7054, 0.4789, 0.523], ["O", 0.629, 0.2531, 0.3595], ["Si", 0.0444, 0.7758, 0.2417], ["N", 0.2703, 0.5292, 0.611], ["O", 0.8743, 0.9894, 0.5577], ["Ti", 0.6508, 0.4955, 0.7279], ["N", 0.8255, 0.9998, 0.7734], ["O", 0.3842, 0.1416, 0.8589], ["O", 0.2052, 0.7789, 0.5127], ["O", 0.2884, 0.5948, 0.3582], ["O", 0.8882, 0.1213, 0.1141], ["O", 0.0948, 0.605, 0.5257], ["O", 0.4138, 0.6977, 0.5349], ["Ti", 0.2848, 0.6315, 0.5018], ["Ti", 0.0431, 0.0527, 0.3381], ["Ti", 0.6499, 0.2312, 0.5116], ["Ti", 0.1498, 0.8818, 0.0946], ["N", 0.6754, 0.8384, 0.8544], ["O", 0.8926, 0.0312, 0.3019], ["Si", 0.3735, 0.5171, 0.2858], ["Ti", 0.3753, 0.3378, 0.0937], ["O", 0.5353, 0.2717, 0.7893], ["Si", 0.6367, 0.5976, 0.9791], ["O", 0.1221, 0.8229, 0.9489], ["Si", 0.4116, 0.2719, 0.8384], ["O", 0.2309, 0.9939, 0.8351], ["O", 0.286, 0.9242, 0.1115], ["O", 0.6032, 0.0424, 0.7664], ["Si", 0.0748, 0.7374, 0.4934], ["Ti", 0.2738, 0.9095, 0.4515], ["O", 0.5712, 0.6137, 0.682], ["Ti", 0.992, 0.164, 0.0121], ["O", 0.0779, 0.0169, 0.0288], ["N", 0.4169, 0.9712, 0.487], ["O", 0.5298, 0.6744, 0.9523], ["O", 0.5836, 0.8558, 0.6103], ["O", 0.6023, 0.4976, 0.0546], ["O", 0.3965, 0.4149, 0.3689], ["O", 0.7714, 0.4107, 0.4284], ["Ti", 0.7684, 0.714, 0.8101], ["O", 0.3296, 0.4699, 0.1676], ["O", 0.0174, 0.8803, 0.7748], ["O", 0.1631, 0.9965, 0.421], ["Ti", 0.6078, 0.6423, 0.3405], ["Ti", 0.7838, 0.7339, 0.1737], ["Si", 0.6374, 0.9646, 0.1832], ["O", 0.3942, 0.9751, 0.7073], ["O", 0.6774, 0.2939, 0.0357], ["O", 0.6975, 0.4106, 0.2266], ["Ti", 0.0967, 0.9779, 0.8793], ["O", 0.9292, 0.734, 0.1892], ["N", 0.4272, 0.9269, 0.9213], ["N", 0.8681, 0.2141, 0.9393], ["O", 0.4061, 0.3472, 0.9504], ["Ti", 0.8987, 0.8883, 0.6622]]}, "run_times": ["r²SCAN and HSE06 on the channel's crystal in our DFT code (8 atoms): 28 s on 16 vCPUs (AMD EPYC).", "melt, quench and vibrations of the glass with PET-MAD, 6 runs (113 atoms): 1,363 to 2,914 s each on 4 vCPUs (AMD EPYC, Intel Xeon).", "r²SCAN relaxation of the glass in our DFT code, 6 runs (113 atoms): 298 to 844 s each on 16 vCPUs (Intel Xeon).", "levels of the glass in our DFT code, once with HSE06 and twice with dielectric-dependent PBE0, 6 runs (113 atoms): 553 to 2,884 s each on 16 vCPUs (AMD EPYC, Intel Xeon).", "melt and quench of the insulator on the channel with PET-MAD, 10 runs (254 atoms): 646 to 1,513 s each on 16 vCPUs (AMD EPYC, Intel Xeon).", "r²SCAN relaxation of the stack in our DFT code, 10 runs (254 atoms): 183 to 639 s each on 16 vCPUs (AMD EPYC, Intel Xeon)."]}